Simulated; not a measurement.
{"material": "amorphous La₀.₉Y₀.₁O₁.₅ on 4H-SiC", "family": "amorphous insulators on GaN and silicon carbide", "design": {"channel": "4H-SiC", "host": "La", "guest": "Y", "share": 0.1, "nitrogen": 0}, "what": "one cell of amorphous La₀.₉Y₀.₁O₁.₅", "formula": "La34Y4O57", "method": "Quenched from the melt with the learned potential PET-MAD, which also gave the vibrations, and relaxed with its cell in r²SCAN (our DFT code). The gap with vibrations is from one snapshot, so its difference from the gap at rest is noisy. A gap is at Γ. It passes over one filled level for every 20 anions, and up to as many empty ones that are spread over fewer than ten atoms. The optical permittivity is from r²SCAN in VASP.", "check_against_measurements": {"summary": "Barriers for holes were compared with 18 photoemission values from three groups, mostly of simple oxides on GaN. A change of insulator within one group's values was 0.63 eV off, against 1.03 eV for predicting no change, but among the metal oxides alone it was hardly better than predicting no change. Barriers for electrons failed the same check (1.6 eV off, no better than no change), and oxynitrides, the interface's own dipole and the other properties are unchecked.", "properties": {"barrier for holes": {"bar": "missed, with an error in a change of 0.63 eV, where 0.5 was allowed and predicting no change gives 1.03", "least_change_taken_as_resolved": "0.65 eV"}}, "failed": {"barrier for electrons": "an error in a change of 1.63 eV, against a bar of 0.50 and 1.60 for predicting no change"}}, "known_limit": "Against 12 measured cases on GaN and SiC, ten of this method's conduction edges were within about 0.8 eV, as often high as low. MgO's was about 3 eV too low, and that of an oxide of Al and Ti 1.5 eV too high. So a change in the barrier for electrons between insulators was no better than predicting none.", "caveats": ["By our own rule, a cell is partly crystallised if its cations' strongest Bragg peak is over half a perfect crystal's. Glassy ones have 0.15 to 0.4 of it, and some lie between.", "The hybrid's gaps of these glasses can miss those of real films by about 2 eV either way. Silica's is 9.9 eV against a measured 8.9 (Afanas'ev and Stesmans, 2000), and MgO's barriers on GaN are 2.3 eV for holes and 0.1 for electrons, against a measured 1.2 and 2.8 (Supardan and colleagues, 2019)."], "quench_ps": 13.8, "partly_crystallised": false, "density_g_cm3": 6.068, "optical_permittivity_zz": 4.245, "gap_ev": {"r2scan": 3.774, "hse06": 4.769, "dielectric_dependent_pbe0": 5.379, "dielectric_dependent_pbe0_with_vibrations": 5.103}, "cations": {"La": {"anions_around": 6.206, "median_bond_angstrom": 2.456}, "Y": {"anions_around": 5.5, "median_bond_angstrom": 2.275}}, "largest_force_left_ev_angstrom": 0.024, "structure_from_learned_potential": {"lattice_angstrom": [[11.788, 0.0, 0.0], [0.0, 11.788, 0.0], [0.0, 0.0, 11.788]], "sites_fractional": [["La", 0.292, 0.3915, 0.4329], ["O", 0.1474, 0.0703, 0.8151], ["La", 0.9402, 0.4039, 0.9471], ["La", 0.704, 0.6041, 0.0345], ["O", 0.6506, 0.5549, 0.3275], ["La", 0.8489, 0.1489, 0.4228], ["La", 0.4087, 0.6954, 0.9621], ["O", 0.0147, 0.6457, 0.6189], ["O", 0.5196, 0.1253, 0.1894], ["Y", 0.2731, 0.1762, 0.9189], ["O", 0.177, 0.3389, 0.859], ["O", 0.7666, 0.4534, 0.8572], ["O", 0.676, 0.9771, 0.0106], ["La", 0.8368, 0.614, 0.7416], ["O", 0.9248, 0.2104, 0.8725], ["La", 0.6253, 0.4207, 0.4882], ["O", 0.0155, 0.5831, 0.8784], ["La", 0.1435, 0.5221, 0.7462], ["O", 0.0685, 0.761, 0.321], ["O", 0.8832, 0.2607, 0.2088], ["O", 0.8794, 0.5246, 0.1021], ["La", 0.0848, 0.2563, 0.2182], ["O", 0.8879, 0.0385, 0.1143], ["La", 0.2214, 0.807, 0.2021], ["La", 0.7677, 0.7084, 0.4231], ["Y", 0.7557, 0.8787, 0.8612], ["O", 0.1636, 0.1436, 0.0696], ["La", 0.4782, 0.6365, 0.2861], ["O", 0.7945, 0.7111, 0.9152], ["O", 0.0245, 0.0969, 0.3412], ["O", 0.983, 0.3985, 0.7005], ["La", 0.2787, 0.926, 0.7451], ["O", 0.4081, 0.5184, 0.1371], ["O", 0.6503, 0.3844, 0.0732], ["La", 0.0122, 0.0406, 0.9685], ["O", 0.3618, 0.0183, 0.9909], ["O", 0.7874, 0.0237, 0.7352], ["O", 0.555, 0.719, 0.1011], ["Y", 0.0696, 0.7508, 0.9452], ["La", 0.6554, 0.9424, 0.5988], ["O", 0.9592, 0.8803, 0.8525], ["O", 0.5514, 0.6018, 0.883], ["La", 0.46, 0.2128, 0.6348], ["O", 0.4656, 0.2851, 0.4504], ["O", 0.7776, 0.7972, 0.6802], ["La", 0.0879, 0.2299, 0.7126], ["O", 0.6754, 0.1535, 0.5472], ["O", 0.2341, 0.7913, 0.8707], ["La", 0.9585, 0.4671, 0.5072], ["O", 0.7616, 0.5551, 0.5645], ["O", 0.8259, 0.3421, 0.454], ["O", 0.1463, 0.9153, 0.585], ["La", 0.2582, 0.4563, 0.0143], ["O", 0.8424, 0.9187, 0.4774], ["O", 0.2985, 0.7039, 0.3562], ["O", 0.517, 0.4109, 0.6716], ["O", 0.2482, 0.9729, 0.3382], ["La", 0.946, 0.921, 0.6472], ["O", 0.7831, 0.7894, 0.2354], ["La", 0.3323, 0.0699, 0.1789], ["O", 0.4542, 0.5286, 0.4607], ["O", 0.0997, 0.4287, 0.3538], ["O", 0.3752, 0.1066, 0.7712], ["O", 0.8974, 0.57, 0.3521], ["La", 0.5696, 0.401, 0.8727], ["La", 0.7857, 0.425, 0.2524], ["O", 0.2908, 0.2605, 0.264], ["La", 0.7907, 0.2139, 0.7229], ["La", 0.0383, 0.5728, 0.2161], ["O", 0.3461, 0.7751, 0.608], ["La", 0.7394, 0.1554, 0.127], ["O", 0.3208, 0.5543, 0.844], ["La", 0.4238, 0.5932, 0.6488], ["La", 0.1614, 0.0791, 0.4709], ["O", 0.1913, 0.6509, 0.0768], ["O", 0.7194, 0.0514, 0.2967], ["La", 0.619, 0.8897, 0.1886], ["O", 0.4058, 0.2978, 0.9889], ["O", 0.5854, 0.8008, 0.4138], ["O", 0.0881, 0.4116, 0.0954], ["O", 0.422, 0.8754, 0.2279], ["O", 0.244, 0.5408, 0.578], ["O", 0.9694, 0.1249, 0.5902], ["La", 0.4018, 0.8714, 0.4368], ["O", 0.5723, 0.9123, 0.7819], ["O", 0.0624, 0.8696, 0.0919], ["O", 0.6096, 0.2155, 0.7987], ["La", 0.16, 0.7215, 0.5024], ["La", 0.4878, 0.3348, 0.1753], ["La", 0.5311, 0.0588, 0.9026], ["O", 0.644, 0.2943, 0.3032], ["Y", 0.5676, 0.1422, 0.3785], ["O", 0.4718, 0.0372, 0.5135], ["O", 0.2368, 0.2474, 0.5654], ["La", 0.933, 0.9125, 0.2559]]}, "structure_after_r2scan": {"lattice_angstrom": [[12.071, 0.034, -0.196], [0.034, 11.756, -0.073], [-0.196, -0.073, 11.555]], "sites_fractional": [["La", 0.2896, 0.4031, 0.4125], ["O", 0.1603, 0.0814, 0.8188], ["La", 0.9406, 0.3967, 0.9496], ["La", 0.7092, 0.6411, 0.056], ["O", 0.6486, 0.5335, 0.3314], ["La", 0.8516, 0.1467, 0.4292], ["La", 0.4239, 0.7203, 0.9252], ["O", 0.0082, 0.673, 0.6099], ["O", 0.5253, 0.1306, 0.1914], ["Y", 0.277, 0.197, 0.9214], ["O", 0.1705, 0.348, 0.8623], ["O", 0.7679, 0.4262, 0.8323], ["O", 0.6552, 0.9571, 0.0292], ["La", 0.8304, 0.6084, 0.7441], ["O", 0.9298, 0.1998, 0.8495], ["La", 0.629, 0.4087, 0.4976], ["O", 0.0048, 0.5955, 0.8711], ["La", 0.1466, 0.527, 0.7546], ["O", 0.081, 0.764, 0.2998], ["O", 0.8846, 0.28, 0.1118], ["O", 0.8724, 0.5344, 0.0884], ["La", 0.0617, 0.2747, 0.2261], ["O", 0.8709, 0.0096, 0.0614], ["La", 0.236, 0.8163, 0.191], ["La", 0.7653, 0.7053, 0.4275], ["Y", 0.792, 0.9088, 0.9131], ["O", 0.1661, 0.1744, 0.0762], ["La", 0.4787, 0.622, 0.2977], ["O", 0.7747, 0.7298, 0.9022], ["O", 0.999, 0.0886, 0.3105], ["O", 0.9989, 0.4085, 0.686], ["La", 0.2866, 0.9371, 0.7478], ["O", 0.3651, 0.4618, 0.2245], ["O", 0.6328, 0.4444, 0.0835], ["La", 0.0365, 0.0546, 0.9745], ["O", 0.3446, 0.037, 0.0074], ["O", 0.7054, 0.0087, 0.7743], ["O", 0.5226, 0.7075, 0.1065], ["Y", 0.0786, 0.7586, 0.9331], ["La", 0.5972, 0.8785, 0.6634], ["O", 0.9664, 0.8904, 0.844], ["O", 0.5536, 0.6091, 0.8338], ["La", 0.4265, 0.2126, 0.6146], ["O", 0.4694, 0.2742, 0.411], ["O", 0.7646, 0.7815, 0.6371], ["La", 0.0743, 0.2273, 0.709], ["O", 0.6934, 0.2086, 0.5472], ["O", 0.2316, 0.79, 0.8509], ["La", 0.9706, 0.4779, 0.4967], ["O", 0.7783, 0.5307, 0.5574], ["O", 0.9196, 0.3217, 0.3814], ["O", 0.1669, 0.9027, 0.5751], ["La", 0.2633, 0.4671, 0.033], ["O", 0.8911, 0.8719, 0.4402], ["O", 0.3108, 0.7149, 0.3574], ["O", 0.5212, 0.3797, 0.6801], ["O", 0.2423, 0.9724, 0.3361], ["La", 0.9508, 0.8848, 0.6282], ["O", 0.7726, 0.772, 0.2084], ["La", 0.3277, 0.0949, 0.1974], ["O", 0.4603, 0.5157, 0.4744], ["O", 0.115, 0.4745, 0.3511], ["O", 0.3921, 0.1268, 0.7831], ["O", 0.8944, 0.578, 0.3417], ["La", 0.5766, 0.41, 0.8835], ["La", 0.7929, 0.4278, 0.2401], ["O", 0.2252, 0.2253, 0.324], ["La", 0.7589, 0.2042, 0.7573], ["La", 0.0343, 0.5897, 0.2014], ["O", 0.4113, 0.7807, 0.621], ["La", 0.7434, 0.1466, 0.114], ["O", 0.3262, 0.5519, 0.8532], ["La", 0.4244, 0.5819, 0.6576], ["La", 0.1456, 0.0808, 0.4542], ["O", 0.192, 0.6579, 0.0701], ["O", 0.7312, 0.0358, 0.2971], ["La", 0.6061, 0.8886, 0.2078], ["O", 0.4062, 0.3134, 0.0073], ["O", 0.5772, 0.7871, 0.4002], ["O", 0.0894, 0.4262, 0.0948], ["O", 0.4201, 0.9083, 0.2365], ["O", 0.2388, 0.5451, 0.5793], ["O", 0.9716, 0.094, 0.5833], ["La", 0.3999, 0.8784, 0.4395], ["O", 0.4794, 0.886, 0.8266], ["O", 0.0761, 0.8805, 0.0805], ["O", 0.6515, 0.2134, 0.922], ["La", 0.1575, 0.7169, 0.4848], ["La", 0.5111, 0.3358, 0.1859], ["La", 0.5191, 0.0577, 0.9315], ["O", 0.6845, 0.2756, 0.3016], ["Y", 0.5875, 0.1354, 0.3845], ["O", 0.5002, 0.0341, 0.5283], ["O", 0.2358, 0.2327, 0.5758], ["La", 0.9306, 0.9009, 0.244]]}, "run_times": ["r²SCAN and HSE06 on the channel's crystal in our DFT code (8 atoms): 8 s on 16 vCPUs (Intel Xeon).", "melt, quench and vibrations of the glass with PET-MAD, 6 runs (95 atoms): 1,788 to 1,852 s each on 4 vCPUs (AMD EPYC).", "r²SCAN relaxation of the glass in our DFT code, 6 runs (95 atoms): 297 to 774 s each on 16 vCPUs (AMD EPYC, Intel Xeon).", "levels of the glass in our DFT code, once with HSE06 and twice with dielectric-dependent PBE0, 6 runs (95 atoms): 332 to 578 s each on 16 vCPUs (AMD EPYC, Intel Xeon).", "melt and quench of the insulator on the channel with PET-MAD, 10 runs (265 atoms): 1,187 to 1,265 s each on 16 vCPUs (AMD EPYC).", "r²SCAN relaxation of the stack in our DFT code, 10 runs (361 atoms): 265 to 736 s each on 16 vCPUs (AMD EPYC, Intel Xeon)."]}